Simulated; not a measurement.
{"formula": "HfZr5Zn6", "space_group": "Cmmm", "property": "Bader charges", "method": {"name": "r²SCAN, with Bader's analysis of the density", "program": "our DFT code", "known_error": "In our tests on over 100 crystals, our DFT code's and VASP's mean charges of an element differed by 0.01 e in the median, and by about 0.3 e at most, in perchlorates, where our DFT code's match a calculation with all the electrons."}, "notes": ["A Bader charge is not an oxidation state: in a salt it's usually smaller, and in an alloy it also counts how the atoms share the space.", "Our own script averages the atoms' charges, and gives any maximum of the density on a bond between two like atoms of a non-metal or metalloid to those atoms.", "Electrons between the atoms, as in an electride, count as an atom's unless the density has a maximum there.", "The values leave out spin–orbit coupling."], "values": {"mean_charges_e": {"Hf": 1.05, "Zr": 1.1, "Zn": -1.09}, "mean_basin_volumes_Å3": {"Hf": 17.1, "Zr": 16.8, "Zn": 19.6}}, "structure": {"cell": {"a": 4.688, "b": 14.06, "c": 6.636}, "sites": [["Hf", "2a", 0, 0, 0], ["Zr", "2d", 0, 0, 0.5], ["Zr", "4i", 0, 0.3339, 0], ["Zr", "4j", 0, 0.332, 0.5], ["Zn", "4l", 0, 0.5, 0.2485], ["Zn", "8n", 0, 0.1653, 0.247]], "relaxed_in": "r²SCAN", "starting_structure": "a calculated one from the Alexandria database"}, "ground_state": {"method": "r²SCAN", "program": "our DFT code", "energy_above_hull_meV_per_atom": 6, "magnetic_order": "none"}, "run_times": {"this_property": ["Our DFT code, r²SCAN single point with Bader charges (12 atoms, 432 k-points): 20 s on 16 vCPUs (AMD EPYC)."]}}